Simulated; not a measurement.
{"formula": "Zr4NiSi", "space_group": "P4/mcc", "property": "magnetic ground state among collinear orders", "method": {"name": "r²SCAN", "program": "dft", "known_error": "On metals with no moment on V to Ni or in an f shell in our tests, it told rightly whether a magnet has a net moment or is an antiferromagnet in 4 of 7, gave moments to 7 of 18 that have no magnetic order, and made weak magnets' moments several times too large. Its competing phases and elements may have used any of our builds. Put on one zero, their energies agreed within 0.13 meV per atom in nine of ten, but about one magnetic run in fifty ended in another state."}, "notes": ["The moments are spins alone, and a site's is that within a sphere whose radius is about 0.4 of its atom's shortest bond."], "caution": "Some of these results are doubtful; see the notes after them.", "structure": {"cell": {"a": 6.571, "c": 5.274}, "sites": [["Zr", "8m", 0.1565, 0.3363, 0], ["Ni", "2a", 0, 0, 0.25], ["Si", "2c", 0.5, 0.5, 0.25]], "relaxed_in": "r²SCAN", "starting_structure": "a calculated one from the Alexandria database"}, "values": {"magnetic_order": "antiferromagnetic", "kind_of_order_is_decided_in_this_method": false, "net_moment_μB_per_formula_unit": 0.0, "site_moments_μB": {"Zr": [0.11, -0.11]}, "list_of_orders": [{"order": "the ground state's order", "energy_meV_per_magnetic_atom": -3.4}, {"order": "parallel spins", "energy_meV_per_magnetic_atom": 0}, {"order": "no moments", "energy_meV_per_magnetic_atom": 2.9}]}, "ground_state": {"method": "r²SCAN", "program": "dft", "energy_above_hull_meV_per_atom": 40}, "notes_on_the_results": {"notes": ["By their coarse meshes of k-points, the list's energies can be several meV off.", "The magnetic order is undecided, since the lowest states are too close to rank with confidence. One of them has a net moment of 0.7 μB per formula unit, and the values are for another. Spins are opposed in all of the Zr–Zr pairs at 2.98 Å and in none at 3.12 Å. Only some starts reach its moments, and DFT often gives such a metal moments that the real one lacks, so this one's may not be real.", "This is the lowest state found from eight collinear starts. The list's distances and energies, per Zr, are from rougher runs with fewer k-points, on the structure relaxed from parallel spins. With the full k-points, and relaxed only where that promised a gain, this state lies 3.2 meV per Zr below parallel spins. Relaxing this order promised next to no gain, so its structure is the one to which the parallel start relaxed."]}}